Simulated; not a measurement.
{"series": "NH3* + Br* → NH2* + HBr* on Mo(321)", "what_changes": "the layer that covers the face", "about": "These values are gathered from the members' own records, and the series may have further members that aren't given here. A pair of members is compared in the methods that have both. The methods disagree on it if two put it in opposite orders, each by more than any stated margin, and it's otherwise too close to tell if one is within that margin. Signs are counted likewise. A percentage is null where the mean size is within the margin. Agreement between methods doesn't show that they're right.", "quantities": [{"quantity": "the top above the reactants, in eV", "methods_and_checks": ["Plane-wave PAW DFT. rev-vdW-DF2 made the structures and vibrations, from starts that learned potentials proposed, and r²SCAN+rVV10, optB88-vdW and RPBE are single points on those structures. optB88-vdW is close kin to rev-vdW-DF2, so their agreement shows little. RPBE has no dispersion, so it binds large fragments too weakly, to the slab and to each other. A star marks what is adsorbed. Energies are electronic, with no zero-point energy unless they say so. PET-MAD ran with D3 dispersion. A covered cell keeps its whole layer, and no barrier to getting through that is counted. Against 15 barriers of small molecules on Ru, Rh, Ir and NiAl, derived from measurements (three are those of functionals that match molecular beams, one of them RPBE), the mean absolute error was 0.41 eV (46% of the mean size) in rev-vdW-DF2, 0.50 (55%) in r²SCAN+rVV10, 0.35 (39%) in optB88-vdW and 0.16 (18%) in RPBE. On average rev-vdW-DF2 put the 7 from the gas 0.56 eV (77%) too low, the 5 splittings on the surface 0.29 eV (31%) too low and the 3 recombinations 0.28 eV (22%) too high. In rev-vdW-DF2, 29 differences between them of over 0.2 eV (0.87 on average) were 58% off, and 86% had the right sign. So rev-vdW-DF2 missed our pass mark (0.2 eV and 25%, with differences under 50% off and 85% right in sign). RPBE met it. Trends between faces are barely tested. No measured case had a halogen, a precursor or a large ligand, or was on Mo or a silicide. That check is of clean faces. Among spectators only two values were checked, water's binding among O on Ru and CO's barrier to burning among O on Rh (with 0.44 of a layer, against the measured 0.5), and the mean absolute error was 0.18 eV (20% of the mean size) in rev-vdW-DF2, 0.33 (37%) in r²SCAN+rVV10, 0.18 (21%) in optB88-vdW and 0.27 (30%) in RPBE. These are too few for a pass."], "members": [{"member": "none", "note": "On the lowest proposed path DFT couldn't converge this step's saddle, so the barrier is only an estimate, which may be too high or too low.", "rev-vdW-DF2": 1.59, "r²SCAN+rVV10": 1.69, "optB88-vdW": 1.6, "RPBE": 1.59}, {"member": "Br*, 7 in the cell, or 6.3 a nm²", "note": "Its own record lists doubts. ", "rev-vdW-DF2": 1.7, "r²SCAN+rVV10": 1.84, "optB88-vdW": 1.7, "RPBE": 1.73}], "agreement": {"margin": 0.05, "all methods but RPBE": {"on_each_member's_sign": {"agree": 2, "disagree": 0}, "on_each_pair's_order": {"agree": 1, "disagree": 0}}, "all methods": {"on_each_member's_sign": {"agree": 2, "disagree": 0}, "on_each_pair's_order": {"agree": 1, "disagree": 0}}, "r²SCAN+rVV10 against rev-vdW-DF2": {"on_each_member's_sign": {"agree": 2, "disagree": 0}, "on_each_pair's_order": {"agree": 1, "disagree": 0}, "mean_difference": 0.12, "mean_absolute_difference_as_percent_of_the_mean_size": 7.3, "mean_absolute_difference_in_changes_between_members_as_percent_of_their_mean_size": 36.4}, "optB88-vdW against rev-vdW-DF2": {"on_each_member's_sign": {"agree": 2, "disagree": 0}, "on_each_pair's_order": {"agree": 1, "disagree": 0}, "mean_difference": 0.005, "mean_absolute_difference_as_percent_of_the_mean_size": 0.3, "mean_absolute_difference_in_changes_between_members_as_percent_of_their_mean_size": 9.1}, "RPBE against rev-vdW-DF2": {"on_each_member's_sign": {"agree": 2, "disagree": 0}, "on_each_pair's_order": {"agree": 1, "disagree": 0}, "mean_difference": 0.015, "mean_absolute_difference_as_percent_of_the_mean_size": 0.9, "mean_absolute_difference_in_changes_between_members_as_percent_of_their_mean_size": 27.3}}}]}